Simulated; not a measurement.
{"material": "amorphous SiO₂/largely crystalline HfO₂ with an oxide layer of 75% U and 25% Be", "family": "dipole layers between amorphous silica and largely crystalline hafnia", "design": {"dopant": "Be", "codopant": "U", "share": 75}, "added_cations_1e14_per_cm2": {"Be": 1.81, "U": 5.44}, "method": "Learned potentials made this structure. NEP89 quenched the two films, and PET-MAD relaxed them, and then, with every mass set to 25 u, melted the middle of the stack at 5000 K, held it at 3200 K for 4.5 ps, cooled it to 1400 K in 9 ps and then to 100 K, and relaxed it. r²SCAN at 500 eV (PAW, Γ point, dipole correction) then relaxed it for up to 12 steps, towards 0.12 eV/Å. Atoms tagged 0 stayed where the potentials put them, and those tagged 2 moved as one body. The undoped stacks' and crystalline oxides' values were calculated beforehand in the DFT code, with the same PAW files. A threshold shift is the vacuum step of a blank, which is the same stack with a layer of HfO₂, less this stack's.", "check_against_measurements": "This method missed its check: for six elements, differences between mean shifts were 0.32 V off, where 0.25 was allowed and predicting no change gives 0.44. That supports a large change's direction, and not its size. The other quantities are unchecked. No measured shift was compared for Be. No measured shift was compared for U.", "limits": "There is no silicon channel, gate metal or fixed charge, and the layer was put at the interface by hand. The potentials have no explicit long-range electrostatics. PET-MAD's energies favour large dipoles more than r²SCAN's do, so it probably exaggerates differences between layers. The slab's free faces can set its gap. The melt's height is fixed by an assumed volume for each oxide, which the added thickness mostly repeats.", "note": "This is one small glass. Its step scatters from glass to glass by 0.6 to 1.2 V, depending on the layer, so only the mean of many is a prediction. A state's shares are as the DFT code divides it among the atoms, and another division would give other shares.", "zero_of_the_shifts": "The blank only adds HfO₂ to HfO₂, which should shift nothing, yet its vacuum step lies 0.26 ± 0.05 V from that of the stack with no layer, for an unknown cause. So the zero of these shifts is unsure by about that much, and those from the blank were mostly more negative than the measured ones. This layer's mean shift is negative from the blank and positive from the stack with no layer, so the calculation doesn't show which way it moves a threshold.", "threshold_shift_of_all_cells_V": {"mean": -0.044, "standard_error": 0.062, "cells": 123, "mean_from_the_stack_with_no_layer": 0.228}, "r2SCAN": {"vacuum_step_hafnia_less_silica_eV": -0.48, "slab_gap_eV": 0.98, "highest_filled_state_shares": {"O": 0.94, "Si": 0.0, "Hf": 0.05, "U": 0.0, "Be": 0.0}, "lowest_empty_state_shares": {"O": 0.1, "Si": 0.0, "Hf": 0.0, "U": 0.89, "Be": 0.0}, "threshold_shift_V": -0.527, "largest_force_left_eV_per_angstrom": 0.473, "dopants": {"Be": {"effective_coordination_number": 2.95, "oxygen_bond_angstrom": 1.562, "share_of_its_oxygens_on_Si": 0.67, "share_of_its_oxygens_on_Hf": 0.33}, "U": {"effective_coordination_number": 4.57, "oxygen_bond_angstrom": 2.02, "share_of_its_oxygens_on_Si": 0.21, "share_of_its_oxygens_on_Hf": 0.54}}, "Si_O_Si_bridges": 42, "oxygens_on_one_Si": 12, "O_O_bonds": 0}, "structure_from_the_learned_potentials": {"cell_angstrom": [10.5, 10.5, 30.0], "elements": "O Si O Si O O O O O O Si O Si O O O O Si O Si O O O Si O O Si O O O O Si Si Si O O Si O Si O O O O O O O Si Si Si O Si O Si Si O Si O O O O Si O Si Si O O O O O O Si O O Hf O O Hf Hf Hf Hf O Hf O O Hf O Hf Hf Hf Hf O Hf O O O Hf O O Hf Hf O O O O O O O O O O O Hf Hf O O O O O Hf O Hf Hf O Hf Hf O O O Hf O O O O O O O Hf O O O O O O O O O U O O O O Be U U O U O U O O O O O Be O O O U O O O O", "tags": "0111001110100100101001000110011000001110001100011101000001111011111110112112122221121222211112211221122221221212112122212112111222211211111212111111111111111111111111111111", "positions_angstrom": [[3.092, 1.121, 7.632], [9.471, 9.179, 11.129], [5.196, 6.365, 9.896], [1.79, 5.384, 14.041], [2.183, 6.984, 5.841], [3.866, 6.94, 7.881], [1.771, 2.364, 9.431], [9.69, 8.361, 9.731], [1.791, 1.378, 11.831], [9.058, 6.115, 8.55], [1.753, 10.345, 11.313], [5.565, 9.463, 7.474], [1.804, 0.98, 8.597], [9.21, 2.443, 10.594], [3.583, 2.873, 5.818], [0.832, 9.074, 6.479], [6.885, 2.045, 10.271], [8.568, 6.41, 7.04], [1.963, 10.283, 9.692], [7.041, 9.083, 8.035], [3.903, 4.361, 8.115], [0.302, 6.254, 10.631], [1.005, 6.893, 8.152], [4.42, 4.039, 6.601], [9.868, 6.897, 6.15], [5.909, 8.468, 11.909], [3.032, 2.802, 14.933], [9.535, 0.22, 5.471], [8.294, 2.97, 8.1], [8.521, 10.44, 10.82], [2.893, 9.534, 12.144], [8.001, 0.454, 6.004], [0.483, 0.132, 6.206], [3.167, 1.306, 6.027], [6.786, 10.088, 5.266], [8.024, 4.979, 6.417], [1.632, 5.534, 11.189], [7.227, 6.637, 11.492], [7.29, 7.829, 12.68], [7.524, 7.674, 7.281], [7.779, 2.079, 5.825], [0.487, 0.898, 7.653], [6.8, 8.582, 9.555], [8.66, 4.719, 12.61], [7.997, 10.326, 7.533], [5.934, 3.531, 6.807], [3.774, 6.914, 6.237], [8.036, 3.167, 9.676], [2.158, 2.712, 10.966], [0.393, 9.614, 11.693], [7.532, 3.424, 6.749], [3.887, 7.612, 16.753], [3.947, 5.738, 8.988], [5.308, 9.598, 5.876], [4.627, 8.132, 5.525], [0.841, 7.464, 6.628], [4.285, 0.281, 5.459], [7.559, 4.579, 10.128], [1.805, 1.843, 15.275], [0.199, 2.415, 17.558], [8.118, 1.415, 11.264], [4.343, 5.45, 5.773], [10.281, 6.905, 9.27], [6.136, 7.482, 10.544], [7.473, 1.695, 12.705], [8.28, 5.297, 15.182], [1.265, 3.979, 11.382], [2.773, 5.698, 10.067], [1.209, 7.74, 17.734], [1.712, 0.873, 5.394], [9.228, 4.545, 14.068], [2.07, 6.152, 12.621], [3.728, 3.01, 22.727], [6.478, 1.55, 15.662], [7.094, 7.63, 14.212], [8.928, 8.257, 24.682], [3.684, 9.879, 20.535], [10.225, 3.005, 24.31], [2.314, 8.258, 23.209], [4.977, 3.006, 24.312], [6.449, 10.006, 22.92], [6.505, 1.559, 19.188], [7.487, 6.521, 18.785], [8.978, 6.505, 22.724], [8.97, 10.181, 20.605], [8.928, 1.259, 24.682], [10.225, 6.505, 24.31], [10.226, 10.005, 24.311], [7.562, 1.256, 23.206], [3.763, 5.504, 16.835], [2.626, 8.09, 21.005], [3.635, 2.725, 20.562], [5.044, 0.801, 11.985], [8.977, 10.005, 22.725], [3.679, 8.259, 24.685], [9.023, 3.153, 20.646], [2.798, 4.647, 20.996], [3.679, 4.762, 24.686], [2.313, 4.759, 23.21], [1.077, 0.765, 19.026], [4.888, 5.79, 18.558], [0.87, 4.756, 24.732], [3.679, 1.259, 24.684], [8.929, 4.758, 24.683], [1.2, 6.508, 22.921], [7.773, 3.196, 18.992], [8.979, 3.006, 22.724], [6.122, 8.255, 24.73], [2.439, 1.042, 21.058], [6.45, 3.005, 22.921], [5.905, 10.291, 14.638], [4.976, 10.005, 24.311], [1.014, 4.104, 18.511], [6.252, 8.805, 17.242], [6.121, 1.256, 24.733], [7.789, 8.537, 20.963], [1.2, 3.006, 22.923], [1.2, 10.008, 22.922], [7.563, 4.756, 23.206], [10.141, 1.542, 20.223], [2.312, 1.257, 23.21], [6.85, 8.345, 19.092], [10.068, 0.297, 14.362], [7.562, 8.256, 23.207], [5.739, 7.771, 15.726], [6.01, 4.411, 12.292], [7.721, 1.398, 21.09], [3.728, 10.007, 22.726], [4.976, 6.505, 24.31], [6.449, 6.506, 22.92], [3.729, 6.509, 22.726], [8.834, 8.039, 16.899], [9.668, 3.084, 14.543], [0.871, 8.256, 24.734], [6.447, 3.339, 14.892], [5.329, 5.656, 20.93], [6.624, 4.905, 19.482], [7.709, 4.662, 21.135], [5.262, 3.286, 19.606], [0.871, 1.255, 24.734], [2.309, 2.614, 19.065], [6.121, 4.755, 24.732], [2.437, 5.512, 18.412], [4.952, 0.92, 20.356], [8.265, 1.266, 16.306], [0.721, 10.427, 17.164], [3.724, 6.422, 20.277], [7.633, 10.307, 19.04], [2.328, 6.026, 15.405], [0.607, 8.212, 15.292], [0.148, 9.657, 19.784], [7.601, 5.055, 11.589], [5.505, 2.649, 12.283], [2.216, 8.957, 16.765], [4.982, 8.349, 19.937], [4.306, 9.962, 13.544], [8.734, 8.444, 12.358], [10.059, 6.848, 16.228], [10.452, 4.372, 20.058], [4.36, 8.148, 14.205], [3.584, 3.612, 16.219], [0.146, 5.452, 14.228], [2.8, 10.071, 18.752], [6.794, 4.783, 15.313], [3.732, 3.057, 11.185], [10.342, 5.176, 17.159], [5.688, 1.53, 17.402], [10.276, 1.442, 15.759], [2.481, 3.921, 13.863], [5.686, 5.758, 15.916], [4.206, 1.91, 14.155], [3.168, 10.073, 15.543]]}, "structure_after_r2SCAN": {"cell_angstrom": [10.5, 10.5, 30.0], "elements": "O Si O Si O O O O O O Si O Si O O O O Si O Si O O O Si O O Si O O O O Si Si Si O O Si O Si O O O O O O O Si Si Si O Si O Si Si O Si O O O O Si O Si Si O O O O O O Si O O Hf O O Hf Hf Hf Hf O Hf O O Hf O Hf Hf Hf Hf O Hf O O O Hf O O Hf Hf O O O O O O O O O O O Hf Hf O O O O O Hf O Hf Hf O Hf Hf O O O Hf O O O O O O O Hf O O O O O O O O O U O O O O Be U U O U O U O O O O O Be O O O U O O O O", "tags": "0111001110100100101001000110011000001110001100011101000001111011111110112112122221121222211112211221122221221212112122212112111222211211111212111111111111111111111111111111", "positions_angstrom": [[3.092, 1.121, 7.632], [9.492, 9.122, 11.129], [5.251, 6.298, 9.862], [1.845, 5.081, 14.075], [2.183, 6.984, 5.841], [3.866, 6.94, 7.881], [1.801, 2.319, 9.476], [9.754, 8.262, 9.782], [1.965, 1.221, 11.84], [9.058, 6.115, 8.55], [1.792, 10.223, 11.232], [5.565, 9.463, 7.474], [1.804, 0.98, 8.597], [9.256, 2.324, 10.578], [3.583, 2.873, 5.818], [0.832, 9.074, 6.479], [6.913, 1.988, 10.299], [8.568, 6.41, 7.04], [1.938, 10.221, 9.614], [7.041, 9.083, 8.035], [3.903, 4.361, 8.115], [0.321, 6.076, 10.612], [1.005, 6.893, 8.152], [4.42, 4.039, 6.601], [9.868, 6.897, 6.15], [5.968, 8.334, 11.901], [3.111, 2.515, 14.973], [9.535, 0.22, 5.471], [8.294, 2.97, 8.1], [8.537, 10.338, 10.692], [2.922, 9.28, 11.908], [8.001, 0.454, 6.004], [0.483, 0.132, 6.206], [3.167, 1.306, 6.027], [6.786, 10.088, 5.266], [8.024, 4.979, 6.417], [1.664, 5.412, 11.223], [7.343, 6.543, 11.438], [7.352, 7.706, 12.656], [7.524, 7.674, 7.281], [7.779, 2.079, 5.825], [0.487, 0.898, 7.653], [6.815, 8.535, 9.542], [8.668, 4.542, 12.736], [7.997, 10.326, 7.533], [5.934, 3.531, 6.807], [3.774, 6.914, 6.237], [8.087, 3.088, 9.69], [2.271, 2.589, 11.0], [0.392, 9.63, 11.683], [7.532, 3.424, 6.749], [3.888, 7.312, 16.672], [3.947, 5.738, 8.988], [5.308, 9.598, 5.876], [4.627, 8.132, 5.525], [0.841, 7.464, 6.628], [4.285, 0.281, 5.459], [7.691, 4.51, 10.166], [1.833, 1.71, 15.474], [0.21, 1.817, 17.691], [8.156, 1.288, 11.224], [4.343, 5.45, 5.773], [10.312, 6.82, 9.286], [6.209, 7.394, 10.52], [7.547, 1.437, 12.697], [8.332, 4.853, 15.333], [1.373, 3.841, 11.439], [2.811, 5.664, 10.113], [0.956, 7.002, 17.773], [1.712, 0.873, 5.394], [9.314, 4.202, 14.138], [2.054, 5.955, 12.697], [3.844, 2.263, 22.496], [6.508, 1.124, 15.443], [7.176, 7.304, 14.146], [9.044, 7.51, 24.451], [3.78, 9.158, 20.28], [10.341, 2.259, 24.079], [2.43, 7.511, 22.978], [5.093, 2.259, 24.081], [6.565, 9.259, 22.689], [6.649, 0.82, 18.944], [7.965, 5.743, 18.395], [9.093, 5.758, 22.493], [9.05, 9.439, 20.398], [9.044, 0.512, 24.451], [10.341, 5.758, 24.079], [10.342, 9.258, 24.08], [7.678, 0.509, 22.975], [3.986, 5.181, 16.75], [2.74, 7.348, 20.762], [3.835, 2.002, 20.349], [5.103, 0.605, 12.07], [9.093, 9.258, 22.494], [3.795, 7.512, 24.454], [9.196, 2.404, 20.422], [2.938, 3.917, 20.764], [3.795, 4.016, 24.455], [2.429, 4.012, 22.979], [1.173, 0.11, 18.912], [5.278, 5.405, 18.397], [0.985, 4.009, 24.501], [3.795, 0.512, 24.454], [9.045, 4.011, 24.452], [1.316, 5.761, 22.69], [7.952, 2.466, 18.743], [9.095, 2.259, 22.493], [6.238, 7.508, 24.499], [2.576, 0.322, 20.813], [6.566, 2.259, 22.69], [5.796, 9.767, 14.724], [5.092, 9.258, 24.08], [1.314, 3.482, 18.47], [6.252, 8.169, 17.209], [6.237, 0.509, 24.502], [7.932, 7.726, 20.72], [1.316, 2.259, 22.692], [1.316, 9.261, 22.691], [7.679, 4.009, 22.976], [10.322, 0.768, 20.268], [2.428, 0.51, 22.979], [6.969, 7.521, 18.907], [10.374, -0.044, 14.304], [7.678, 7.51, 22.976], [5.701, 7.562, 15.5], [6.012, 4.201, 12.29], [7.818, 0.689, 20.828], [3.844, 9.26, 22.495], [5.092, 5.758, 24.079], [6.565, 5.759, 22.688], [3.844, 5.762, 22.495], [8.763, 7.696, 16.807], [9.637, 2.675, 14.526], [0.987, 7.51, 24.503], [6.409, 3.006, 14.7], [5.492, 4.781, 20.73], [6.846, 4.159, 19.231], [7.883, 3.943, 20.874], [5.466, 2.606, 19.392], [0.987, 0.508, 24.503], [2.525, 1.922, 18.848], [6.237, 4.008, 24.501], [2.722, 5.0, 18.381], [5.05, 0.203, 20.047], [8.271, 0.703, 16.071], [0.754, 9.883, 16.993], [3.944, 5.742, 20.204], [7.672, 9.517, 18.868], [2.53, 5.728, 15.379], [0.488, 7.476, 15.485], [0.193, 8.968, 19.516], [7.757, 4.969, 11.605], [5.557, 2.444, 12.346], [1.973, 8.201, 16.565], [5.155, 7.627, 19.91], [4.118, 9.702, 13.533], [8.747, 8.435, 12.378], [9.699, 6.181, 16.783], [10.644, 3.669, 19.937], [4.299, 7.827, 13.936], [3.779, 3.29, 16.219], [0.239, 5.002, 14.353], [2.796, 9.288, 18.539], [6.796, 4.447, 15.175], [3.851, 2.914, 11.16], [10.579, 4.55, 17.127], [5.772, 0.991, 17.175], [10.33, 1.045, 15.744], [2.633, 3.64, 13.872], [5.727, 5.507, 15.654], [4.194, 1.499, 14.225], [2.797, 9.522, 15.088]]}, "run_times": ["melt and quench of 2 cells with the learned potential PET-MAD, 64 runs (172 atoms): 2,895 to 4,950 s each on 4 vCPUs (AMD EPYC, Intel Xeon).", "r²SCAN relaxation, 128 runs (172 atoms): 465 to 4,455 s each on 16 vCPUs (AMD EPYC, Intel Xeon).", "HSE06 single point, 4 runs (172 atoms): 569 to 924 s each on 16 vCPUs (AMD EPYC)."]}